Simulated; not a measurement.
{"formula": "Ba2CuAgSb2", "space_group": "P-6m2", "property": "refractive index and optical absorption", "method": {"name": "r²SCAN+rVV10 by independent particles, moved to HSE06's gap, without excitons, local fields, phonons or spin–orbit coupling", "program": "dft", "known_error": "In our tests on 54 crystals with direct gaps over 1.2 eV, it missed the refractive index measured below the gap by 3% on average, while Abbe numbers were about a quarter too high, and absorption near the edge was often only half the measured."}, "notes": ["If p, d or f levels of Sb form a band edge, spin–orbit coupling mixes them, which can shrink the spread between polarisations.", "The onsets share the error of HSE06's gap. In our tests on 80 compounds of Cu or Ag, HSE06 missed the measured gap by 0.35 eV on average, and was usually too narrow.", "The remaining notes are on the crystal's structure and ground state.", "With spin–orbit coupling a gap in r²SCAN+rVV10 is usually too narrow, so it needn't be nearer the real one than the gap without."], "caution": "Some of these results are doubtful; see the notes after them.", "values": {"refractive_index_at_long_wavelengths": 3.48, "electronic_permittivity": 12.1, "refractive_index_at_589_nm": 4.63, "refractive_index_at_589_nm_by_polarisation": {"across c": 4.89, "along c": 4.37}, "birefringence_at_long_wavelengths": 0.648, "birefringence_at_589_nm": 0.523, "abbe_number": null, "onset_of_direct_absorption_at_1_per_μm_eV": 1.17, "onset_above_band_gap_eV": 0.74, "onset_of_direct_absorption_at_10_per_μm_eV": 1.73, "direct_absorption_at_589_nm_per_μm": 41, "efficiency_of_an_ideal_solar_cell_0.5_μm_thick_by_direct_absorption_percent": 6.7}, "structure": {"cell": {"a": 4.724, "c": 9.33}, "sites": [["Ba", "2g", 0, 0, 0.2481], ["Cu", "1c", "1/3", "2/3", 0], ["Ag", "1f", "2/3", "1/3", 0.5], ["Sb", "1d", "1/3", "2/3", 0.5], ["Sb", "1e", "2/3", "1/3", 0]], "relaxed_in": "r²SCAN+rVV10", "starting_structure": "a calculated one from the Open Quantum Materials Database"}, "ground_state": {"method": "r²SCAN+rVV10", "program": "dft", "energy_above_hull_meV_per_atom": 18, "magnetic_order": "none"}, "notes_on_the_results": {"notes": ["Every transition is moved up by 0.25 eV, which makes the least direct gap 0.91 eV, as in HSE06. The band gap in HSE06 is 0.43 eV, and without phonons nothing is absorbed between the two.", "The transition across r²SCAN+rVV10's least direct gap, at Γ, is allowed: its Kane energy 2|p|²/m is 1.02 eV, as a mean over polarisations (1.5 across c and 0.00 along c). Several states lie at each end, and the Kane energy is summed over those at one end.", "Some polarisation reaches 1 per μm at 1.02 eV, and at 1.75 eV all of them do, a spread of 0.73 eV. By axis, it is first reached at 1.02 eV across c and 1.75 eV along c.", "Up to 8 eV, the mean ε₂, smoothed by 0.1 eV, has peaks of 23 at 2.4 eV and 10 at 3.9 eV.", "Light of 589 nm lies above the direct gap, so the index there is the real part of a complex one, which we haven't tested and which can change fast with the wavelength. The mean index doesn't rise from 656 nm to 486, where it is 4.83 and 2.99, so it has no Abbe number.", "Sunlight (AM1.5G) offers 66.8 mA/cm² above the band gap of 0.43 eV, of which a film 500 nm thick on a mirror, with no reflection at its front, absorbs 43.6 by direct transitions. With only the radiative loss of a perfect absorber with that gap, a film's efficiency would be 6.7%. With so indirect a gap a real film also absorbs with a phonon's help, as silicon does, and could be far more efficient.", "Spin–orbit coupling, which is left out, narrows the least direct gap by 0.18 eV, and may move the onsets by as much. A solar cell's efficiency could be far from this one.", "The remaining notes are on the crystal's structure and ground state.", "In r²SCAN+rVV10, a gap as narrow as this crystal's is often half the real one, or less."]}, "run_times": {"this_property": ["HSE06 single point with band energies, 2 runs (6 atoms, 108 k-points): 26 s (bands at 2 k-points) and 30 s (bands at 3 k-points) on 16 vCPUs (AMD EPYC).", "r²SCAN+rVV10 single point with independent-particle optics (6 atoms, 256 k-points, 87 bands, k·p interpolation between the k-points): 54 s on 4 vCPUs (AMD EPYC).", "r²SCAN+rVV10 single point with independent-particle optics (6 atoms, 256 k-points, 1 k-point for the optics, 21 empty bands): 26 s on 4 vCPUs (AMD EPYC).", "Together these used 20 vCPU-minutes."]}}